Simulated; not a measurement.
{"formula": "Li3Nd3W2O12", "space_group": "Ia-3d", "property": "electric field gradients and quadrupole couplings", "method": {"name": "r²SCAN", "program": "our DFT code", "known_error": "In our tests on 74 crystals, 83 quadrupole couplings of various elements lay typically 10% from the measured ones, and within 25% four times in five, though small ones can be far off."}, "notes": ["The gradients are for atoms at rest. Vzz is the tensor's principal value of largest size. A coupling is the size of eQVzz/h, for the isotope's tabulated quadrupole moment Q (Stone, IAEA, INDC(NDS)-0833, 2021).", "Spin–orbit coupling is left out, which can move the gradients at and beside W. In our tests it moved some heavy elements' by next to nothing, and Bi's in Bi₂Se₃ by over half.", "We haven't compared a gradient at W with measurement, so the known error doesn't cover it.", "Any hyperfine field from the 4f moments of Nd is left out.", "The remaining notes are on the crystal's structure and ground state.", "Nd is calculated as trivalent, with its 4f electrons held in the core, so their moment and levels are left out. Its PAW file is pslibrary's, regenerated with an added f projector that was set by agreement with VASP.", "The gap in r²SCAN is usually too narrow, but the 4f levels that are left out, above all Pr's and Tb's, can really lie inside a wide gap, and make the real one narrower still.", "The ground state's values with spin–orbit coupling are our DFT code's without it, plus the changes that VASP finds in r²SCAN, since our DFT code can't add it with our PAW files that hold 4f electrons in the core."], "values": {"sites": {"Li": {"Vzz_1e21_V_per_m2": 0.035, "asymmetry": 0.0, "Vzz_axis": "along ⟨100⟩", "isotope": "7Li", "quadrupole_coupling_size_MHz": 0.033, "highest_NQR_line_MHz": 0.017}, "Nd": {"Vzz_1e21_V_per_m2": null}, "W": {"Vzz_1e21_V_per_m2": -16.1, "asymmetry": 0.0}, "O": {"Vzz_1e21_V_per_m2": -1.33, "asymmetry": 0.51, "isotope": "17O", "quadrupole_coupling_size_MHz": 0.822, "highest_NQR_line_MHz": 0.236}}}, "structure": {"cell": {"a": 12.488}, "sites": [["Li", "24d", 0.375, 0, 0.25], ["Nd", "24c", 0.125, 0, 0.25], ["W", "16a", 0, 0, 0], ["O", "96h", 0.0289, 0.0513, 0.6427]], "relaxed_in": "r²SCAN", "starting_structure": "a calculated one from the Materials Project"}, "ground_state": {"method": "r²SCAN", "program": "our DFT code", "energy_above_hull_meV_per_atom": 0, "magnetic_order_without_4f_moments": "none"}, "notes_on_the_results": {"notes": ["In 10²¹ V/m², Vzz comes out as −8.53 (asymmetry 0.03) at Nd. That isn't given as a value, since the 4f electrons are frozen as a round shell, which leaves out their own gradient.", "Among the atoms of Li, Vzz lies along 3 different directions."]}, "run_times": {"this_property": ["Our DFT code, r²SCAN single point with electric field gradients (80 atoms, 4×4×4 k-mesh): 32 s on 16 vCPUs (Intel Xeon)."]}}